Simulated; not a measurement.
{"formula": "La4P3", "space_group": "R-3m", "property": "magnetic ground state among collinear orders", "method": {"name": "r²SCAN+rVV10", "program": "dft", "known_error": "On metals with no moment on V to Ni or in an f shell in our tests, it told rightly whether a magnet has a net moment or is an antiferromagnet in 4 of 7, gave moments to 7 of 18 that have no magnetic order, and made weak magnets' moments several times too large. Its competing phases and elements may have used any of our builds. Put on one zero, their energies agreed within 0.13 meV per atom in nine of ten, but about one magnetic run in fifty ended in another state."}, "notes": ["The moments are spins alone, and a site's is that within a sphere whose radius is about 0.4 of its atom's shortest bond.", "A label such as La1 counts that element's sites, in the structure's order.", "r²SCAN+rVV10 can give a metal moments that are too large, or that the real one lacks, and can choose the wrong order."], "caution": "Some of these results are doubtful; see the notes after them.", "values": {"magnetic_order": "ferromagnetic", "kind_of_order_is_decided_in_this_method": true, "net_moment_μB_per_formula_unit": 0.41, "magnetisation_T": 0.022, "site_moments_μB": {"La1": [0.09, -0.03]}, "spin_polarisation_at_fermi_level_percent": -6, "list_of_orders": [{"order": "parallel spins", "energy_meV_per_magnetic_atom": -40}, {"order": "weak moments", "energy_meV_per_magnetic_atom": -39}, {"order": "no moments", "energy_meV_per_magnetic_atom": 0}]}, "structure": {"cell": {"a": 4.235, "c": 41.511}, "sites": [["La", "6c", 0, 0, 0.1233], ["La", "6c", 0, 0, 0.3744], ["P", "3a", 0, 0, 0], ["P", "6c", 0, 0, 0.2479]], "relaxed_in": "r²SCAN+rVV10", "starting_structure": "a calculated one from the Alexandria database"}, "ground_state": {"method": "r²SCAN+rVV10", "program": "dft", "energy_above_hull_meV_per_atom": 37}, "notes_on_the_results": {"notes": ["By their coarse meshes of k-points, the list's energies can be several meV off.", "The polarisation is averaged over about 0.1 eV, and is negative since it favours the minority spin.", "Another structure of this formula, one built by analogy in space group I-43d, lies 21 meV per atom below the crystal.", "This is the lowest state found from seven collinear starts. The list's distances and energies, per magnetic atom, are from rougher runs with fewer k-points, on the structure relaxed from parallel spins. With the two compared states relaxed and with the full k-points, the best other state lies 7.5 meV per magnetic atom higher. Most of the moment lies outside the spheres of the atoms that count as magnetic, so these energies aren't couplings between those atoms' spins. The atoms that count as magnetic here are 1/4 of the La."]}}